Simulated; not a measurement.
{"material": "amorphous Sr₀.₆Hf₀.₄O₁.₄ on GaN", "family": "amorphous insulators on GaN and silicon carbide", "design": {"channel": "GaN", "host": "Sr", "guest": "Hf", "share": 0.4, "nitrogen": 0}, "what": "one periodic stack of amorphous Sr₀.₆Hf₀.₄O₁.₄ and GaN(0001), with two interfaces", "formula": "Ga120Hf18Sr27H18N120O72", "method": "Quenched from the melt with the learned potential PET-MAD, and partly relaxed in r²SCAN with the channel's inner planes held. The barriers use this stack's line-up, HSE06 edges for the channel, and dielectric-dependent PBE0 edges for the vibrating glass. The channel is two mirrored halves, whose backs are capped with hydrogen and face each other across a gap.", "check_against_measurements": {"summary": "Barriers for holes were compared with 18 photoemission values from three groups, mostly of simple oxides on GaN. A change of insulator within one group's values was 0.63 eV off, against 1.03 eV for predicting no change, but among the metal oxides alone it was hardly better than predicting no change. Barriers for electrons failed the same check (1.6 eV off, no better than no change), and oxynitrides, the interface's own dipole and the other properties are unchecked.", "properties": {"barrier for holes": {"bar": "missed, with an error in a change of 0.63 eV, where 0.5 was allowed and predicting no change gives 1.03", "least_change_taken_as_resolved": "0.65 eV"}}, "failed": {"barrier for electrons": "an error in a change of 1.63 eV, against a bar of 0.50 and 1.60 for predicting no change"}}, "known_limit": "Against 12 measured cases on GaN and SiC, ten of this method's conduction edges were within about 0.8 eV, as often high as low. MgO's was about 3 eV too low, and that of an oxide of Al and Ti 1.5 eV too high. So a change in the barrier for electrons between insulators was no better than predicting none.", "caveats": ["By our own rule, a cell is partly crystallised if its cations' strongest Bragg peak is over half a perfect crystal's. Glassy ones have 0.15 to 0.4 of it, and some lie between.", "The hybrid's gaps of these glasses can miss those of real films by about 2 eV either way. Silica's is 9.9 eV against a measured 8.9 (Afanas'ev and Stesmans, 2000), and MgO's barriers on GaN are 2.3 eV for holes and 0.1 for electrons, against a measured 1.2 and 2.8 (Supardan and colleagues, 2019)."], "quench_ps": 13.8, "partly_crystallised": false, "strongest_bragg_peak_of_the_cations": 0.302, "barriers_ev": {"electrons": 1.274, "holes": 1.142}, "r2scan_gap_at_one_k_point_ev": 1.698, "largest_force_left_ev_angstrom": 0.114, "structure_from_learned_potential": {"lattice_angstrom": [[9.567, 5.524, 0.0], [-9.567, 5.524, 0.0], [0.0, 0.0, 49.944]], "sites_fractional": [["Ga", 0.989, 0.5052, 0.5638], ["Ga", 0.1725, 0.8382, 0.5647], ["Ga", 0.9932, 0.9942, 0.5612], ["Ga", 0.1601, 0.3313, 0.5621], ["Ga", 0.3283, 0.6641, 0.5631], ["Ga", 0.3244, 0.1684, 0.5573], ["Ga", 0.4968, 0.497, 0.562], ["Ga", 0.6633, 0.8344, 0.5632], ["Ga", 0.4988, 0.9948, 0.5595], ["Ga", 0.6547, 0.3201, 0.5614], ["Ga", 0.8322, 0.6634, 0.5554], ["Ga", 0.8348, 0.1681, 0.5627], ["N", 0.1625, 0.6677, 0.5503], ["N", 0.3325, 0.0023, 0.5481], ["N", 0.1548, 0.164, 0.5475], ["N", 0.3297, 0.4974, 0.5498], ["N", 0.4952, 0.8261, 0.5484], ["N", 0.4965, 0.334, 0.5478], ["N", 0.6649, 0.6665, 0.5497], ["N", 0.8282, 0.9978, 0.5489], ["N", 0.6676, 0.1624, 0.5483], ["N", 0.8194, 0.491, 0.5479], ["N", 0.002, 0.8303, 0.5495], ["N", 0.9976, 0.3399, 0.55], ["Ga", 0.1663, 0.6669, 0.5109], ["Ga", 0.333, 0.9994, 0.5094], ["Ga", 0.1645, 0.1669, 0.509], ["Ga", 0.3324, 0.4998, 0.5103], ["Ga", 0.4992, 0.8317, 0.5097], ["Ga", 0.5007, 0.3343, 0.5092], ["Ga", 0.6649, 0.667, 0.5095], ["Ga", 0.8321, 0.9999, 0.5101], ["Ga", 0.6675, 0.1662, 0.5096], ["Ga", 0.8322, 0.4972, 0.5089], ["Ga", 0.0028, 0.8348, 0.5095], ["Ga", 0.9996, 0.3344, 0.5106], ["N", 0.0, 0.5, 0.497], ["N", 0.1667, 0.8333, 0.497], ["N", 0.0, 0.0, 0.497], ["N", 0.1667, 0.3333, 0.497], ["N", 0.3333, 0.6667, 0.497], ["N", 0.3333, 0.1667, 0.497], ["N", 0.5, 0.5, 0.497], ["N", 0.6667, 0.8333, 0.497], ["N", 0.5, 0.0, 0.497], ["N", 0.6667, 0.3333, 0.497], ["N", 0.8333, 0.6667, 0.497], ["N", 0.8333, 0.1667, 0.497], ["Ga", 0.0, 0.5, 0.4578], ["Ga", 0.1667, 0.8333, 0.4578], ["Ga", 0.0, 0.0, 0.4578], ["Ga", 0.1667, 0.3333, 0.4578], ["Ga", 0.3333, 0.6667, 0.4578], ["Ga", 0.3333, 0.1667, 0.4578], ["Ga", 0.5, 0.5, 0.4578], ["Ga", 0.6667, 0.8333, 0.4578], ["Ga", 0.5, 0.0, 0.4578], ["Ga", 0.6667, 0.3333, 0.4578], ["Ga", 0.8333, 0.6667, 0.4578], ["Ga", 0.8333, 0.1667, 0.4578], ["N", 0.1667, 0.6667, 0.445], ["N", 0.3333, 1.0, 0.445], ["N", 0.1667, 0.1667, 0.445], ["N", 0.3333, 0.5, 0.445], ["N", 0.5, 0.8333, 0.445], ["N", 0.5, 0.3333, 0.445], ["N", 0.6667, 0.6667, 0.445], ["N", 0.8333, 1.0, 0.445], ["N", 0.6667, 0.1667, 0.445], ["N", 0.8333, 0.5, 0.445], ["N", 0.0, 0.8333, 0.445], ["N", 1.0, 0.3333, 0.445], ["Ga", 0.1667, 0.6667, 0.4058], ["Ga", 0.3333, 1.0, 0.4058], ["Ga", 0.1667, 0.1667, 0.4058], ["Ga", 0.3333, 0.5, 0.4058], ["Ga", 0.5, 0.8333, 0.4058], ["Ga", 0.5, 0.3333, 0.4058], ["Ga", 0.6667, 0.6667, 0.4058], ["Ga", 0.8333, 1.0, 0.4058], ["Ga", 0.6667, 0.1667, 0.4058], ["Ga", 0.8333, 0.5, 0.4058], ["Ga", 0.0, 0.8333, 0.4058], ["Ga", 1.0, 0.3333, 0.4058], ["N", 0.0, 0.5, 0.393], ["N", 0.1667, 0.8333, 0.393], ["N", 0.0, 0.0, 0.393], ["N", 0.1667, 0.3333, 0.393], ["N", 0.3333, 0.6667, 0.393], ["N", 0.3333, 0.1667, 0.393], ["N", 0.5, 0.5, 0.393], ["N", 0.6667, 0.8333, 0.393], ["N", 0.5, 0.0, 0.393], ["N", 0.6667, 0.3333, 0.393], ["N", 0.8333, 0.6667, 0.393], ["N", 0.8333, 0.1667, 0.393], ["Ga", 0.0, 0.5, 0.3538], ["Ga", 0.1667, 0.8333, 0.3538], ["Ga", 0.0, 0.0, 0.3538], ["Ga", 0.1667, 0.3333, 0.3538], ["Ga", 0.3333, 0.6667, 0.3538], ["Ga", 0.3333, 0.1667, 0.3538], ["Ga", 0.5, 0.5, 0.3538], ["Ga", 0.6667, 0.8333, 0.3538], ["Ga", 0.5, 0.0, 0.3538], ["Ga", 0.6667, 0.3333, 0.3538], ["Ga", 0.8333, 0.6667, 0.3538], ["Ga", 0.8333, 0.1667, 0.3538], ["N", 0.1667, 0.6667, 0.341], ["N", 0.3333, 1.0, 0.341], ["N", 0.1667, 0.1667, 0.341], ["N", 0.3333, 0.5, 0.341], ["N", 0.5, 0.8333, 0.341], ["N", 0.5, 0.3333, 0.341], ["N", 0.6667, 0.6667, 0.341], ["N", 0.8333, 1.0, 0.341], ["N", 0.6667, 0.1667, 0.341], ["N", 0.8333, 0.5, 0.341], ["N", 0.0, 0.8333, 0.341], ["N", 1.0, 0.3333, 0.341], ["H", 0.3333, 1.0, 0.3205], ["H", 0.1667, 0.1667, 0.3205], ["H", 0.3333, 0.5, 0.3205], ["H", 0.5, 0.8333, 0.3205], ["H", 0.6667, 0.6667, 0.3205], ["H", 0.6667, 0.1667, 0.3205], ["H", 0.8333, 0.5, 0.3205], ["H", 0.0, 0.8333, 0.3205], ["H", 1.0, 0.3333, 0.3205], ["Ga", 0.9937, 0.4952, 0.9978], ["Ga", 0.1662, 0.8298, 0.002], ["Ga", 0.0069, 0.0022, 0.0009], ["Ga", 0.1646, 0.3296, 0.9983], ["Ga", 0.3299, 0.6637, 0.9983], ["Ga", 0.3349, 0.1686, 0.9978], ["Ga", 0.4983, 0.5038, 0.0012], ["Ga", 0.6657, 0.8357, 0.9991], ["Ga", 0.5046, 0.0085, 0.9974], ["Ga", 0.6678, 0.3406, 0.9968], ["Ga", 0.8369, 0.6771, 0.9984], ["Ga", 0.834, 0.1648, 0.0106], ["N", 0.1631, 0.66, 0.0124], ["N", 0.3361, 0.0021, 0.0121], ["N", 0.1709, 0.17, 0.0128], ["N", 0.3276, 0.4982, 0.0129], ["N", 0.4974, 0.8354, 0.0111], ["N", 0.4998, 0.3343, 0.0118], ["N", 0.6672, 0.6712, 0.0128], ["N", 0.8359, 0.9977, 0.014], ["N", 0.6694, 0.1733, 0.013], ["N", 0.8326, 0.5059, 0.0115], ["N", 0.0021, 0.8352, 0.0141], ["N", 0.0022, 0.3332, 0.0133], ["Ga", 0.1665, 0.6653, 0.0515], ["Ga", 0.334, 0.0009, 0.0513], ["Ga", 0.1682, 0.1678, 0.0516], ["Ga", 0.3325, 0.5001, 0.0517], ["Ga", 0.4991, 0.8335, 0.0508], ["Ga", 0.4998, 0.333, 0.0511], ["Ga", 0.6674, 0.6672, 0.0517], ["Ga", 0.8336, 0.9964, 0.0533], ["Ga", 0.6634, 0.1677, 0.0526], ["Ga", 0.8331, 0.501, 0.0507], ["Ga", 0.9997, 0.8326, 0.0524], ["Ga", 0.0042, 0.3372, 0.0528], ["N", 0.0, 0.5, 0.0648], ["N", 0.1667, 0.8333, 0.0648], ["N", 0.0, 0.0, 0.0648], ["N", 0.1667, 0.3333, 0.0648], ["N", 0.3333, 0.6667, 0.0648], ["N", 0.3333, 0.1667, 0.0648], ["N", 0.5, 0.5, 0.0648], ["N", 0.6667, 0.8333, 0.0648], ["N", 0.5, 0.0, 0.0648], ["N", 0.6667, 0.3333, 0.0648], ["N", 0.8333, 0.6667, 0.0648], ["N", 0.8333, 0.1667, 0.0648], ["Ga", 0.0, 0.5, 0.104], ["Ga", 0.1667, 0.8333, 0.104], ["Ga", 0.0, 0.0, 0.104], ["Ga", 0.1667, 0.3333, 0.104], ["Ga", 0.3333, 0.6667, 0.104], ["Ga", 0.3333, 0.1667, 0.104], ["Ga", 0.5, 0.5, 0.104], ["Ga", 0.6667, 0.8333, 0.104], ["Ga", 0.5, 0.0, 0.104], ["Ga", 0.6667, 0.3333, 0.104], ["Ga", 0.8333, 0.6667, 0.104], ["Ga", 0.8333, 0.1667, 0.104], ["N", 0.1667, 0.6667, 0.1168], ["N", 0.3333, 1.0, 0.1168], ["N", 0.1667, 0.1667, 0.1168], ["N", 0.3333, 0.5, 0.1168], ["N", 0.5, 0.8333, 0.1168], ["N", 0.5, 0.3333, 0.1168], ["N", 0.6667, 0.6667, 0.1168], ["N", 0.8333, 1.0, 0.1168], ["N", 0.6667, 0.1667, 0.1168], ["N", 0.8333, 0.5, 0.1168], ["N", 0.0, 0.8333, 0.1168], ["N", 1.0, 0.3333, 0.1168], ["Ga", 0.1667, 0.6667, 0.156], ["Ga", 0.3333, 1.0, 0.156], ["Ga", 0.1667, 0.1667, 0.156], ["Ga", 0.3333, 0.5, 0.156], ["Ga", 0.5, 0.8333, 0.156], ["Ga", 0.5, 0.3333, 0.156], ["Ga", 0.6667, 0.6667, 0.156], ["Ga", 0.8333, 1.0, 0.156], ["Ga", 0.6667, 0.1667, 0.156], ["Ga", 0.8333, 0.5, 0.156], ["Ga", 0.0, 0.8333, 0.156], ["Ga", 1.0, 0.3333, 0.156], ["N", 0.0, 0.5, 0.1688], ["N", 0.1667, 0.8333, 0.1688], ["N", 0.0, 0.0, 0.1688], ["N", 0.1667, 0.3333, 0.1688], ["N", 0.3333, 0.6667, 0.1688], ["N", 0.3333, 0.1667, 0.1688], ["N", 0.5, 0.5, 0.1688], ["N", 0.6667, 0.8333, 0.1688], ["N", 0.5, 0.0, 0.1688], ["N", 0.6667, 0.3333, 0.1688], ["N", 0.8333, 0.6667, 0.1688], ["N", 0.8333, 0.1667, 0.1688], ["Ga", 0.0, 0.5, 0.208], ["Ga", 0.1667, 0.8333, 0.208], ["Ga", 0.0, 0.0, 0.208], ["Ga", 0.1667, 0.3333, 0.208], ["Ga", 0.3333, 0.6667, 0.208], ["Ga", 0.3333, 0.1667, 0.208], ["Ga", 0.5, 0.5, 0.208], ["Ga", 0.6667, 0.8333, 0.208], ["Ga", 0.5, 0.0, 0.208], ["Ga", 0.6667, 0.3333, 0.208], ["Ga", 0.8333, 0.6667, 0.208], ["Ga", 0.8333, 0.1667, 0.208], ["N", 0.1667, 0.6667, 0.2208], ["N", 0.3333, 1.0, 0.2208], ["N", 0.1667, 0.1667, 0.2208], ["N", 0.3333, 0.5, 0.2208], ["N", 0.5, 0.8333, 0.2208], ["N", 0.5, 0.3333, 0.2208], ["N", 0.6667, 0.6667, 0.2208], ["N", 0.8333, 1.0, 0.2208], ["N", 0.6667, 0.1667, 0.2208], ["N", 0.8333, 0.5, 0.2208], ["N", 0.0, 0.8333, 0.2208], ["N", 1.0, 0.3333, 0.2208], ["H", 0.3333, 1.0, 0.2412], ["H", 0.1667, 0.1667, 0.2412], ["H", 0.3333, 0.5, 0.2412], ["H", 0.5, 0.8333, 0.2412], ["H", 0.6667, 0.6667, 0.2412], ["H", 0.6667, 0.1667, 0.2412], ["H", 0.8333, 0.5, 0.2412], ["H", 0.0, 0.8333, 0.2412], ["H", 1.0, 0.3333, 0.2412], ["Hf", 0.1814, 0.971, 0.9439], ["Sr", 0.9309, 0.2798, 0.8219], ["O", 0.3217, 0.6488, 0.9607], ["Sr", 0.9743, 0.5723, 0.6868], ["O", 0.975, 0.9726, 0.5974], ["O", 0.0525, 0.5268, 0.8347], ["O", 0.2489, 0.9496, 0.7195], ["O", 0.9716, 0.3085, 0.8733], ["Sr", 0.0495, 0.4429, 0.6268], ["Sr", 0.8401, 0.6165, 0.8195], ["O", 0.1683, 0.6673, 0.6518], ["O", 0.352, 0.4914, 0.6443], ["O", 0.3314, 0.6987, 0.7929], ["O", 0.8241, 0.3663, 0.6548], ["O", 0.6282, 0.5863, 0.8555], ["O", 0.6441, 0.8212, 0.5996], ["Hf", 0.7607, 0.0466, 0.8829], ["O", 0.8609, 0.1708, 0.5994], ["O", 0.9825, 0.9277, 0.689], ["O", 0.4761, 0.3618, 0.8226], ["Hf", 0.8327, 0.3836, 0.8808], ["O", 0.9948, 0.567, 0.8904], ["O", 0.4867, 0.5223, 0.9653], ["Sr", 0.5047, 0.642, 0.888], ["Sr", 0.4989, 0.2029, 0.9255], ["O", 0.3043, 0.708, 0.8539], ["O", 0.6158, 0.8052, 0.7294], ["O", 0.2713, 0.4381, 0.854], ["O", 0.7281, 0.7466, 0.913], ["O", 0.5699, 0.8944, 0.889], ["Sr", 0.1107, 0.182, 0.7673], ["O", 0.7056, 0.4647, 0.7775], ["Sr", 0.0894, 0.1774, 0.9], ["O", 0.3097, 0.1807, 0.594], ["Sr", 0.431, 0.0842, 0.6858], ["Hf", 0.0431, 0.8727, 0.7204], ["O", 0.7332, 0.7925, 0.8058], ["O", 0.2815, 0.9218, 0.8222], ["O", 0.9776, 0.3184, 0.7641], ["O", 0.4564, 0.2654, 0.6406], ["O", 0.0611, 0.3766, 0.6798], ["Hf", 0.0437, 0.3641, 0.7259], ["O", 0.1477, 0.5752, 0.7231], ["O", 0.9053, 0.9896, 0.8712], ["O", 0.9701, 0.4496, 0.9627], ["O", 0.8523, 0.356, 0.7131], ["Sr", 0.4712, 0.6183, 0.8216], ["O", 0.31, 0.951, 0.9171], ["Hf", 0.8705, 0.9482, 0.8302], ["O", 0.1639, 0.1779, 0.6423], ["Sr", 0.247, 0.1235, 0.8312], ["O", 0.6661, 0.34, 0.9605], ["O", 0.6715, 0.6686, 0.6478], ["O", 0.7378, 0.3788, 0.8459], ["Sr", 0.6644, 0.5299, 0.9378], ["Sr", 0.7371, 0.725, 0.7602], ["O", 0.4956, 0.4937, 0.5995], ["O", 0.2503, 0.5467, 0.9081], ["Sr", 0.7066, 0.0519, 0.7359], ["Sr", 0.7988, 0.2173, 0.9488], ["Sr", 0.9077, 0.7645, 0.8831], ["O", 0.0231, 0.0039, 0.9645], ["O", 0.0083, 0.9433, 0.7534], ["Sr", 0.9238, 0.5206, 0.7574], ["Sr", 0.297, 0.5932, 0.681], ["O", 0.1526, 0.8128, 0.9654], ["O", 0.3212, 0.659, 0.6003], ["O", 0.9084, 0.673, 0.7237], ["O", 0.2204, 0.8779, 0.6005], ["O", 0.1514, 0.3101, 0.5998], ["O", 0.6069, 0.2685, 0.5969], ["O", 0.9728, 0.8447, 0.8376], ["O", 0.4745, 0.7865, 0.647], ["Hf", 0.3291, 0.3295, 0.6235], ["O", 0.692, 0.8833, 0.9633], ["Hf", 0.3213, 0.4742, 0.9427], ["Sr", 0.3647, 0.625, 0.7507], ["O", 0.3215, 0.1499, 0.9606], ["Hf", 0.4235, 0.1129, 0.6122], ["Hf", 0.5015, 0.3699, 0.7846], ["O", 0.4779, 0.5266, 0.7752], ["Sr", 0.7426, 0.8577, 0.6825], ["O", 0.1627, 0.3219, 0.9607], ["Hf", 0.2025, 0.7135, 0.8178], ["Hf", 0.9947, 0.1228, 0.6191], ["Sr", 0.7147, 0.4655, 0.6266], ["Hf", 0.1643, 0.5152, 0.8694], ["O", 0.6808, 0.4207, 0.8955], ["O", 0.2146, 0.3489, 0.7272], ["O", 0.4092, 0.1895, 0.869], ["Sr", 0.1123, 0.6288, 0.9349], ["O", 0.7186, 0.1965, 0.8998], ["Sr", 0.2343, 0.9329, 0.7729], ["O", 0.8373, 0.7198, 0.9627], ["O", 0.7565, 0.0533, 0.8413], ["O", 0.4131, 0.419, 0.9145], ["Sr", 0.3927, 0.9498, 0.8701], ["Hf", 0.5657, 0.3823, 0.861], ["Sr", 0.1137, 0.1791, 0.6874], ["O", 0.8756, 0.0981, 0.653], ["O", 0.0227, 0.1172, 0.8126], ["Hf", 0.3064, 0.7956, 0.6257], ["O", 0.6432, 0.0779, 0.6892], ["O", 0.0369, 0.9401, 0.916], ["Sr", 0.4889, 0.8593, 0.9372], ["O", 0.9429, 0.5264, 0.5978], ["O", 0.4896, 0.9834, 0.596], ["O", 0.9144, 0.1498, 0.7122], ["O", 0.5431, 0.0489, 0.962], ["O", 0.3312, 0.1836, 0.7778], ["Hf", 0.8459, 0.8879, 0.9408], ["Sr", 0.6556, 0.021, 0.6287], ["Hf", 0.5274, 0.6643, 0.6253], ["O", 0.8575, 0.0638, 0.9202], ["O", 0.4007, 0.9897, 0.644], ["O", 0.0579, 0.6972, 0.79], ["Hf", 0.8385, 0.2348, 0.6805]]}, "structure_after_r2scan": {"lattice_angstrom": [[9.567, 5.524, 0.0], [-9.567, 5.524, 0.0], [0.0, 0.0, 49.944]], "sites_fractional": [["Ga", 0.9897, 0.5037, 0.564], ["Ga", 0.1738, 0.8373, 0.5651], ["Ga", 0.9937, 0.9926, 0.5614], ["Ga", 0.1615, 0.3304, 0.5622], ["Ga", 0.3292, 0.6629, 0.5634], ["Ga", 0.3254, 0.1671, 0.5576], ["Ga", 0.4981, 0.4962, 0.5619], ["Ga", 0.664, 0.8331, 0.5633], ["Ga", 0.5002, 0.9939, 0.5598], ["Ga", 0.6557, 0.3193, 0.5616], ["Ga", 0.8333, 0.6633, 0.5556], ["Ga", 0.8359, 0.1669, 0.5629], ["N", 0.1635, 0.6669, 0.5505], ["N", 0.3339, 0.0015, 0.5484], ["N", 0.1558, 0.1629, 0.5478], ["N", 0.3308, 0.4966, 0.5499], ["N", 0.4959, 0.8252, 0.5486], ["N", 0.4974, 0.3327, 0.5478], ["N", 0.6656, 0.6659, 0.5496], ["N", 0.8293, 0.9968, 0.549], ["N", 0.6687, 0.1617, 0.5485], ["N", 0.8206, 0.4908, 0.5481], ["N", 0.0035, 0.8298, 0.5495], ["N", 0.9988, 0.3388, 0.5501], ["Ga", 0.1664, 0.667, 0.5111], ["Ga", 0.3332, 0.9993, 0.5096], ["Ga", 0.1646, 0.1668, 0.5092], ["Ga", 0.3325, 0.4998, 0.5104], ["Ga", 0.4992, 0.8316, 0.5099], ["Ga", 0.5007, 0.3341, 0.5093], ["Ga", 0.665, 0.667, 0.5096], ["Ga", 0.8322, 0.9999, 0.5102], ["Ga", 0.6676, 0.166, 0.5097], ["Ga", 0.8321, 0.4971, 0.5091], ["Ga", 0.003, 0.8348, 0.5096], ["Ga", 0.9998, 0.3343, 0.5107], ["N", 0.0, 0.5, 0.497], ["N", 0.1667, 0.8333, 0.497], ["N", 0.0, 0.0, 0.497], ["N", 0.1667, 0.3333, 0.497], ["N", 0.3333, 0.6667, 0.497], ["N", 0.3333, 0.1667, 0.497], ["N", 0.5, 0.5, 0.497], ["N", 0.6667, 0.8333, 0.497], ["N", 0.5, 0.0, 0.497], ["N", 0.6667, 0.3333, 0.497], ["N", 0.8333, 0.6667, 0.497], ["N", 0.8333, 0.1667, 0.497], ["Ga", 0.0, 0.5, 0.4578], ["Ga", 0.1667, 0.8333, 0.4578], ["Ga", 0.0, 0.0, 0.4578], ["Ga", 0.1667, 0.3333, 0.4578], ["Ga", 0.3333, 0.6667, 0.4578], ["Ga", 0.3333, 0.1667, 0.4578], ["Ga", 0.5, 0.5, 0.4578], ["Ga", 0.6667, 0.8333, 0.4578], ["Ga", 0.5, 0.0, 0.4578], ["Ga", 0.6667, 0.3333, 0.4578], ["Ga", 0.8333, 0.6667, 0.4578], ["Ga", 0.8333, 0.1667, 0.4578], ["N", 0.1667, 0.6667, 0.445], ["N", 0.3333, 1.0, 0.445], ["N", 0.1667, 0.1667, 0.445], ["N", 0.3333, 0.5, 0.445], ["N", 0.5, 0.8333, 0.445], ["N", 0.5, 0.3333, 0.445], ["N", 0.6667, 0.6667, 0.445], ["N", 0.8333, 1.0, 0.445], ["N", 0.6667, 0.1667, 0.445], ["N", 0.8333, 0.5, 0.445], ["N", 0.0, 0.8333, 0.445], ["N", 1.0, 0.3333, 0.445], ["Ga", 0.1667, 0.6667, 0.4058], ["Ga", 0.3333, 1.0, 0.4058], ["Ga", 0.1667, 0.1667, 0.4058], ["Ga", 0.3333, 0.5, 0.4058], ["Ga", 0.5, 0.8333, 0.4058], ["Ga", 0.5, 0.3333, 0.4058], ["Ga", 0.6667, 0.6667, 0.4058], ["Ga", 0.8333, 1.0, 0.4058], ["Ga", 0.6667, 0.1667, 0.4058], ["Ga", 0.8333, 0.5, 0.4058], ["Ga", 0.0, 0.8333, 0.4058], ["Ga", 1.0, 0.3333, 0.4058], ["N", 0.0, 0.5, 0.393], ["N", 0.1667, 0.8333, 0.393], ["N", 0.0, 0.0, 0.393], ["N", 0.1667, 0.3333, 0.393], ["N", 0.3333, 0.6667, 0.393], ["N", 0.3333, 0.1667, 0.393], ["N", 0.5, 0.5, 0.393], ["N", 0.6667, 0.8333, 0.393], ["N", 0.5, 0.0, 0.393], ["N", 0.6667, 0.3333, 0.393], ["N", 0.8333, 0.6667, 0.393], ["N", 0.8333, 0.1667, 0.393], ["Ga", 0.0, 0.5, 0.3538], ["Ga", 0.1667, 0.8333, 0.3538], ["Ga", 0.0, 0.0, 0.3538], ["Ga", 0.1667, 0.3333, 0.3538], ["Ga", 0.3333, 0.6667, 0.3538], ["Ga", 0.3333, 0.1667, 0.3538], ["Ga", 0.5, 0.5, 0.3538], ["Ga", 0.6667, 0.8333, 0.3538], ["Ga", 0.5, 0.0, 0.3538], ["Ga", 0.6667, 0.3333, 0.3538], ["Ga", 0.8333, 0.6667, 0.3538], ["Ga", 0.8333, 0.1667, 0.3538], ["N", 0.1667, 0.6667, 0.341], ["N", 0.3333, 1.0, 0.341], ["N", 0.1667, 0.1667, 0.341], ["N", 0.3333, 0.5, 0.341], ["N", 0.5, 0.8333, 0.341], ["N", 0.5, 0.3333, 0.341], ["N", 0.6667, 0.6667, 0.341], ["N", 0.8333, 1.0, 0.341], ["N", 0.6667, 0.1667, 0.341], ["N", 0.8333, 0.5, 0.341], ["N", 0.0, 0.8333, 0.341], ["N", 1.0, 0.3333, 0.341], ["H", 0.3333, 1.0, 0.3205], ["H", 0.1667, 0.1667, 0.3205], ["H", 0.3333, 0.5, 0.3205], ["H", 0.5, 0.8333, 0.3205], ["H", 0.6667, 0.6667, 0.3205], ["H", 0.6667, 0.1667, 0.3205], ["H", 0.8333, 0.5, 0.3205], ["H", 0.0, 0.8333, 0.3205], ["H", 1.0, 0.3333, 0.3205], ["Ga", 0.9962, 0.4963, 0.998], ["Ga", 0.1687, 0.8309, 0.0022], ["Ga", 0.01, 0.0034, 0.0011], ["Ga", 0.1681, 0.3314, 0.9986], ["Ga", 0.3334, 0.6655, 0.9987], ["Ga", 0.3373, 0.1696, 0.9982], ["Ga", 0.5018, 0.5054, 0.0013], ["Ga", 0.6691, 0.8372, 0.999], ["Ga", 0.5072, 0.0094, 0.9976], ["Ga", 0.67, 0.3414, 0.9972], ["Ga", 0.8397, 0.6781, 0.9988], ["Ga", 0.8363, 0.1661, 0.0103], ["N", 0.1659, 0.6613, 0.0126], ["N", 0.3385, 0.0031, 0.0122], ["N", 0.1736, 0.1713, 0.013], ["N", 0.3311, 0.4997, 0.013], ["N", 0.501, 0.8369, 0.0113], ["N", 0.5022, 0.3357, 0.012], ["N", 0.6701, 0.6728, 0.0129], ["N", 0.8389, 0.9994, 0.0138], ["N", 0.6718, 0.1746, 0.0132], ["N", 0.8351, 0.5069, 0.0118], ["N", 0.0052, 0.8365, 0.0142], ["N", 0.0048, 0.3342, 0.0133], ["Ga", 0.1667, 0.6654, 0.0515], ["Ga", 0.3343, 0.0011, 0.0513], ["Ga", 0.1685, 0.168, 0.0517], ["Ga", 0.3329, 0.5002, 0.0516], ["Ga", 0.4996, 0.8337, 0.0508], ["Ga", 0.5, 0.3332, 0.0512], ["Ga", 0.6676, 0.6674, 0.0516], ["Ga", 0.8338, 0.9965, 0.0531], ["Ga", 0.6636, 0.1678, 0.0525], ["Ga", 0.8334, 0.5012, 0.0508], ["Ga", 1.0, 0.8327, 0.0524], ["Ga", 0.0044, 0.3373, 0.0527], ["N", 0.0, 0.5, 0.0648], ["N", 0.1667, 0.8333, 0.0648], ["N", 0.0, 0.0, 0.0648], ["N", 0.1667, 0.3333, 0.0648], ["N", 0.3333, 0.6667, 0.0648], ["N", 0.3333, 0.1667, 0.0648], ["N", 0.5, 0.5, 0.0648], ["N", 0.6667, 0.8333, 0.0648], ["N", 0.5, 0.0, 0.0648], ["N", 0.6667, 0.3333, 0.0648], ["N", 0.8333, 0.6667, 0.0648], ["N", 0.8333, 0.1667, 0.0648], ["Ga", 0.0, 0.5, 0.104], ["Ga", 0.1667, 0.8333, 0.104], ["Ga", 0.0, 0.0, 0.104], ["Ga", 0.1667, 0.3333, 0.104], ["Ga", 0.3333, 0.6667, 0.104], ["Ga", 0.3333, 0.1667, 0.104], ["Ga", 0.5, 0.5, 0.104], ["Ga", 0.6667, 0.8333, 0.104], ["Ga", 0.5, 0.0, 0.104], ["Ga", 0.6667, 0.3333, 0.104], ["Ga", 0.8333, 0.6667, 0.104], ["Ga", 0.8333, 0.1667, 0.104], ["N", 0.1667, 0.6667, 0.1168], ["N", 0.3333, 1.0, 0.1168], ["N", 0.1667, 0.1667, 0.1168], ["N", 0.3333, 0.5, 0.1168], ["N", 0.5, 0.8333, 0.1168], ["N", 0.5, 0.3333, 0.1168], ["N", 0.6667, 0.6667, 0.1168], ["N", 0.8333, 1.0, 0.1168], ["N", 0.6667, 0.1667, 0.1168], ["N", 0.8333, 0.5, 0.1168], ["N", 0.0, 0.8333, 0.1168], ["N", 1.0, 0.3333, 0.1168], ["Ga", 0.1667, 0.6667, 0.156], ["Ga", 0.3333, 1.0, 0.156], ["Ga", 0.1667, 0.1667, 0.156], ["Ga", 0.3333, 0.5, 0.156], ["Ga", 0.5, 0.8333, 0.156], ["Ga", 0.5, 0.3333, 0.156], ["Ga", 0.6667, 0.6667, 0.156], ["Ga", 0.8333, 1.0, 0.156], ["Ga", 0.6667, 0.1667, 0.156], ["Ga", 0.8333, 0.5, 0.156], ["Ga", 0.0, 0.8333, 0.156], ["Ga", 1.0, 0.3333, 0.156], ["N", 0.0, 0.5, 0.1688], ["N", 0.1667, 0.8333, 0.1688], ["N", 0.0, 0.0, 0.1688], ["N", 0.1667, 0.3333, 0.1688], ["N", 0.3333, 0.6667, 0.1688], ["N", 0.3333, 0.1667, 0.1688], ["N", 0.5, 0.5, 0.1688], ["N", 0.6667, 0.8333, 0.1688], ["N", 0.5, 0.0, 0.1688], ["N", 0.6667, 0.3333, 0.1688], ["N", 0.8333, 0.6667, 0.1688], ["N", 0.8333, 0.1667, 0.1688], ["Ga", 0.0, 0.5, 0.208], ["Ga", 0.1667, 0.8333, 0.208], ["Ga", 0.0, 0.0, 0.208], ["Ga", 0.1667, 0.3333, 0.208], ["Ga", 0.3333, 0.6667, 0.208], ["Ga", 0.3333, 0.1667, 0.208], ["Ga", 0.5, 0.5, 0.208], ["Ga", 0.6667, 0.8333, 0.208], ["Ga", 0.5, 0.0, 0.208], ["Ga", 0.6667, 0.3333, 0.208], ["Ga", 0.8333, 0.6667, 0.208], ["Ga", 0.8333, 0.1667, 0.208], ["N", 0.1667, 0.6667, 0.2208], ["N", 0.3333, 1.0, 0.2208], ["N", 0.1667, 0.1667, 0.2208], ["N", 0.3333, 0.5, 0.2208], ["N", 0.5, 0.8333, 0.2208], ["N", 0.5, 0.3333, 0.2208], ["N", 0.6667, 0.6667, 0.2208], ["N", 0.8333, 1.0, 0.2208], ["N", 0.6667, 0.1667, 0.2208], ["N", 0.8333, 0.5, 0.2208], ["N", 0.0, 0.8333, 0.2208], ["N", 1.0, 0.3333, 0.2208], ["H", 0.3333, 1.0, 0.2412], ["H", 0.1667, 0.1667, 0.2412], ["H", 0.3333, 0.5, 0.2412], ["H", 0.5, 0.8333, 0.2412], ["H", 0.6667, 0.6667, 0.2412], ["H", 0.6667, 0.1667, 0.2412], ["H", 0.8333, 0.5, 0.2412], ["H", 0.0, 0.8333, 0.2412], ["H", 1.0, 0.3333, 0.2412], ["Hf", 0.1896, 0.9728, 0.944], ["Sr", 0.9512, 0.2901, 0.8213], ["O", 0.3291, 0.6523, 0.9614], ["Sr", 0.9838, 0.5732, 0.687], ["O", 0.9768, 0.9688, 0.5977], ["O", 0.0707, 0.537, 0.834], ["O", 0.2668, 0.9593, 0.7188], ["O", 0.9932, 0.3205, 0.8736], ["Sr", 0.0563, 0.4433, 0.627], ["Sr", 0.8733, 0.6302, 0.82], ["O", 0.1755, 0.6669, 0.652], ["O", 0.3591, 0.4889, 0.6447], ["O", 0.355, 0.7009, 0.7937], ["O", 0.8304, 0.3672, 0.6556], ["O", 0.652, 0.5958, 0.8563], ["O", 0.6474, 0.8192, 0.5996], ["Hf", 0.7747, 0.049, 0.8827], ["O", 0.8636, 0.1687, 0.5995], ["O", 0.9916, 0.9297, 0.6896], ["O", 0.4961, 0.3748, 0.822], ["Hf", 0.847, 0.3872, 0.8807], ["O", 0.005, 0.5716, 0.8908], ["O", 0.4949, 0.5257, 0.9653], ["Sr", 0.5133, 0.6404, 0.8879], ["Sr", 0.5022, 0.2105, 0.9253], ["O", 0.3087, 0.7266, 0.8558], ["O", 0.6315, 0.8071, 0.7298], ["O", 0.3051, 0.4712, 0.8549], ["O", 0.7367, 0.7486, 0.9133], ["O", 0.5851, 0.8968, 0.8886], ["Sr", 0.1386, 0.1933, 0.7674], ["O", 0.732, 0.4799, 0.7787], ["Sr", 0.1046, 0.1838, 0.9011], ["O", 0.3124, 0.1782, 0.5942], ["Sr", 0.4477, 0.0963, 0.6853], ["Hf", 0.061, 0.8789, 0.7202], ["O", 0.761, 0.8014, 0.8062], ["O", 0.3106, 0.9337, 0.8201], ["O", 0.9999, 0.3244, 0.7643], ["O", 0.4589, 0.2628, 0.6411], ["O", 0.0716, 0.3787, 0.6796], ["Hf", 0.0588, 0.3662, 0.7258], ["O", 0.1627, 0.5775, 0.7233], ["O", 0.9204, 0.994, 0.8713], ["O", 0.9738, 0.4507, 0.963], ["O", 0.8668, 0.3594, 0.7137], ["Sr", 0.5004, 0.6266, 0.8211], ["O", 0.3219, 0.959, 0.9175], ["Hf", 0.8951, 0.9602, 0.8302], ["O", 0.1676, 0.1761, 0.6419], ["Sr", 0.2655, 0.1234, 0.8307], ["O", 0.6692, 0.3413, 0.961], ["O", 0.675, 0.6657, 0.6481], ["O", 0.7569, 0.3854, 0.8456], ["Sr", 0.6743, 0.5328, 0.9377], ["Sr", 0.7592, 0.7296, 0.7603], ["O", 0.4992, 0.4923, 0.5994], ["O", 0.2635, 0.5554, 0.9087], ["Sr", 0.7206, 0.0508, 0.736], ["Sr", 0.8015, 0.2179, 0.9486], ["Sr", 0.9166, 0.7681, 0.8829], ["O", 0.0301, 0.0052, 0.9649], ["O", 0.0329, 0.9534, 0.7532], ["Sr", 0.9482, 0.5285, 0.7579], ["Sr", 0.3068, 0.5944, 0.681], ["O", 0.1595, 0.8148, 0.9656], ["O", 0.3228, 0.6558, 0.6005], ["O", 0.9286, 0.6798, 0.7247], ["O", 0.224, 0.8766, 0.6009], ["O", 0.1551, 0.3099, 0.5999], ["O", 0.6099, 0.2682, 0.5971], ["O", 0.0048, 0.864, 0.8379], ["O", 0.4797, 0.7845, 0.6469], ["Hf", 0.3329, 0.3276, 0.6234], ["O", 0.6992, 0.8863, 0.9634], ["Hf", 0.3286, 0.4773, 0.9429], ["Sr", 0.3844, 0.6303, 0.7504], ["O", 0.327, 0.1512, 0.9611], ["Hf", 0.4271, 0.1115, 0.6124], ["Hf", 0.5266, 0.3793, 0.7842], ["O", 0.4991, 0.5325, 0.7745], ["Sr", 0.752, 0.857, 0.6823], ["O", 0.1702, 0.327, 0.9612], ["Hf", 0.2278, 0.7243, 0.8176], ["Hf", 0.9987, 0.1212, 0.6188], ["Sr", 0.7225, 0.466, 0.6267], ["Hf", 0.1801, 0.5293, 0.8696], ["O", 0.6938, 0.4232, 0.8954], ["O", 0.2304, 0.3511, 0.7264], ["O", 0.4267, 0.1996, 0.8686], ["Sr", 0.12, 0.6303, 0.9353], ["O", 0.7306, 0.1982, 0.8991], ["Sr", 0.2548, 0.941, 0.772], ["O", 0.8423, 0.7215, 0.9632], ["O", 0.7782, 0.0628, 0.8409], ["O", 0.4124, 0.4106, 0.9153], ["Sr", 0.4157, 0.9642, 0.8703], ["Hf", 0.5862, 0.3903, 0.8601], ["Sr", 0.1265, 0.1808, 0.687], ["O", 0.8828, 0.0989, 0.6531], ["O", 0.0476, 0.1306, 0.8128], ["Hf", 0.3123, 0.7952, 0.6259], ["O", 0.6558, 0.0798, 0.6901], ["O", 0.0435, 0.9394, 0.9165], ["Sr", 0.4951, 0.8613, 0.9366], ["O", 0.9442, 0.5229, 0.5981], ["O", 0.4942, 0.9824, 0.5964], ["O", 0.928, 0.1535, 0.7121], ["O", 0.5492, 0.049, 0.9624], ["O", 0.3595, 0.1918, 0.7771], ["Hf", 0.8537, 0.8902, 0.9409], ["Sr", 0.661, 0.0203, 0.629], ["Hf", 0.532, 0.6616, 0.6252], ["O", 0.8685, 0.0676, 0.9204], ["O", 0.4074, 0.9894, 0.6443], ["O", 0.0834, 0.71, 0.7897], ["Hf", 0.8499, 0.2368, 0.6809]]}, "definitions": "The barrier for holes is the channel's valence edge less the insulator's, and that for electrons is the insulator's conduction edge less the channel's. By our own rule, the glass's valence edge passes over one filled level for every 20 anions, which in oxides usually puts it 0.2 to 0.7 eV under the highest, and with nitrogen can put it further. Its conduction edge passes over up to as many empty levels that are spread over fewer than ten atoms.", "run_times": ["r²SCAN and HSE06 on the channel's crystal (4 atoms): 11 s on 16 vCPUs (Intel Xeon).", "melt, quench and vibrations of the glass with PET-MAD, 6 runs (101 atoms): 1,459 to 1,551 s each on 4 vCPUs (AMD EPYC).", "r²SCAN relaxation of the glass in the DFT code, 6 runs (101 atoms): 190 to 636 s each on 16 vCPUs (AMD EPYC, Intel Xeon).", "levels of the glass in the DFT code, once with HSE06 and twice with dielectric-dependent PBE0, 6 runs (101 atoms): 449 to 887 s each on 16 vCPUs (AMD EPYC, Intel Xeon).", "melt and quench of the insulator on the channel with PET-MAD, 10 runs (285 atoms): 770 to 1,426 s each on 16 vCPUs (AMD EPYC, Intel Xeon).", "r²SCAN relaxation of the stack in the DFT code, 10 runs (375 atoms): 594 to 1,557 s each on 16 vCPUs (AMD EPYC, Intel Xeon)."]}